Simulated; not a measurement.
{"formula": "BiCrO3", "space_group": "R3c", "property": "a calculation that gave no result", "of": {"calculation": "magnetocrystalline anisotropy", "settings": {"functional": "r2SCAN", "self-consistent": false}}, "method": {"name": "magnetocrystalline anisotropy, for the crystal as relaxed in r²SCAN+U (U = 1 eV on Cr)", "program": "dft"}, "notes": ["The remaining notes are on the crystal's structure and ground state.", "In our tests on oxides, the gap in r²SCAN with a U missed measured ones by 0.5 eV on average, and was about as often too wide as too narrow.", "With spin–orbit coupling a gap in r²SCAN+U is usually too narrow, so it needn't be nearer the real one than the gap without.", "r²SCAN+U can choose the wrong magnetic order, or give one to a crystal that really has none."], "structure": {"cell": {"a": 5.522, "c": 13.591}, "sites": [["Bi", "6a", 0, 0, 0], ["Cr", "6a", 0, 0, 0.222], ["O", "18b", 0.1093, 0.3501, 0.295]], "relaxed_in": "r²SCAN+U (U = 1 eV on Cr)", "starting_structure": "a calculated one from the Alexandria database"}, "ground_state": {"method": "r²SCAN+U", "program": "dft", "energy_above_hull_meV_per_atom": 18, "magnetic_order": "antiferromagnetic"}, "notes_on_the_results": {"notes": ["The anisotropy is not settled, since spin–orbit coupling cants the spins or mixes the levels too strongly for second variation to hold. Second variation gives K = 0.0297 MJ/m³, which isn't given as a value. Spin–orbit coupling is added to the collinear state by second variation. In r²SCAN the spin moments within atomic spheres are Cr ±2.37 μB. This calculation leaves out the U, so its moments and gap differ from the ground state's. Without spin–orbit coupling, and on a rough k-mesh, the gap is about 2.3 eV. The finest k-mesh has 512 points, with 76 empty bands and a smearing of 0.05 eV."]}, "run_times": {"this_calculation": ["r²SCAN single point with force-theorem magnetic anisotropy (10 atoms, 4×4×4 k-mesh, spin-polarised): 48 s on 4 vCPUs (Intel Xeon).", "r²SCAN single point with force-theorem magnetic anisotropy (10 atoms, 4×4×4 k-mesh, 8×8×8 k-mesh for the non-self-consistent bands, spin-polarised): 20 s on 16 vCPUs (AMD EPYC).", "pymatgen, Ewald sums of magnetic dipoles: 1 s on 4 vCPUs (AMD EPYC).", "Together these used 8.6 vCPU-minutes."]}}